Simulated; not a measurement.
{"molecule": "MoH2F4", "what": "The cross section and rate for the ionisation of tetrafluorodihydridomolybdenum by electrons, with its polarisability, in the gas", "formula": "H2F4Mo", "about": "Each species is calculated as one molecule in vacuum, in its lowest form found. Molecules are chosen to fill series, and some have never been made.", "series": ["The ions of MoHₙF4, in the gas", "The ions of MoH₆₋ₙFₙ, in the gas", "The ions of MoH2Fₙ, in the gas"], "method": {"structure": "The lowest form found of the neutral, a singlet, from starts that the learned potential OrbMol-v2 proposed. It was relaxed in ωB97X-D3(BJ), in PySCF.", "cross_section": "The binary-encounter-Bethe (BEB) model of Kim and Rudd (Phys. Rev. A 50, 3954), a formula with no fitted constant, on the binding and kinetic energies of Hartree–Fock orbitals from PySCF 2.15.1. Those are in def2-TZVP. The level with the largest share (100%) of the orbital that ωB97X-D3(BJ)'s ion lacks is moved to ωB97M-V's vertical ionisation energy, as is any that lies above that, and the others keep Hartree–Fock's energies, which are often too deep. The rates depend strongly on those levels, so they're rougher than the peak. It's the total over all the ions that a collision gives, but leaves out excitation followed by autoionisation. Orbitals of like energies are listed together. Atoms beyond Ne have that basis uncontracted, and SBKJC core potentials, after Huo and Kim (Chem. Phys. Lett. 319, 576). Ionisation from those cores is left out.", "on_G₀W₀'s_levels": "The same sum, on ωB97X-D3(BJ)'s orbitals in that basis, with their binding energies from PySCF's G₀W₀ (density-fitted, by analytic continuation), and with no level moved. Each estimates a band of the photoelectron spectrum, without spin–orbit coupling, though beyond about 20 eV a real band often breaks up into satellites. Levels that DFT puts deeper than 40 eV only keep DFT's energies, and are marked so. A level's make-up is Löwdin's, in the free atoms' orbitals.", "dipole_and_polarisability": "ωB97M-V without its VV10 term, in PySCF, with all electrons in x2c-TZVPPall and diffuse functions. The polarisability is the electronic part alone, from the dipole in small static fields."}, "checks_against_measurements": ["On 1 measured peak cross section of a transition metal's compound, BEB on Hartree–Fock's levels is off by 0.30 Å² (2.0%), but that is too few to judge. BEB on G₀W₀'s levels is off by 9.7%.", "The rates, and the cross sections away from the peak, aren't checked.", "On 23 measured first photoelectron bands of transition metals' compounds (mostly closed shells), G₀W₀ is off by a mean of 0.25 eV (2.6%) and at most 0.7 eV, which passes the limit of 5% that was set beforehand. Their deeper levels aren't checked.", "On 16 measured polarisabilities (of hydrides, halides, three metallocenes and OsO4), ωB97M-V is off by a mean of 0.31 Å³ (3.6%), which passes the limit of 6% that was set beforehand, as do its trends. It had no case like this one, so this counts as unchecked."], "vertical_ionisation_energy_eV": {"ωB97M-V": 12.05, "PBE0-D3(BJ)": 11.83, "r²SCAN-D4": 11.48, "B2GP-PLYP-D3(BJ)": 11.84, "CCSD(T)": 12.0}, "Hartree–Fock_orbitals_[binding_eV,kinetic_eV,electrons]": [[13.7, 59.7, 2, "moved to the ionisation energy"], [17.0, 91.0, 2], [17.1, 27.6, 2], [17.7, 86.8, 6], [18.1, 82.7, 4], [18.6, 79.0, 2], [19.4, 76.8, 2], [19.8, 67.3, 2], [19.9, 76.9, 2], [20.4, 71.1, 2], [20.9, 78.2, 2], [42.3, 108.5, 4], [43.4, 104.6, 4], [57.2, 51.1, 6], [88.7, 33.4, 2], [716.0, 1013.4, 8]], "BEB_cross_section_Å²": {"15 eV": 0.172, "20 eV": 0.838, "30 eV": 3.39, "50 eV": 6.15, "70 eV": 7.37, "100 eV": 7.98, "200 eV": 7.41, "500 eV": 4.94, "1000 eV": 3.15}, "its_peak": {"eV": 116, "Å²": 8.04}, "BEB_rate_coefficient_for_Maxwellian_electrons_m³_per_s": {"kT = 2 eV": {"value": 2.7e-17, "with_the_methods'_highest_and_lowest_ionisation_energies": [2.7e-17, 3.6e-17]}, "kT = 3 eV": {"value": 3.6e-16, "with_the_methods'_highest_and_lowest_ionisation_energies": [3.6e-16, 4.2e-16]}, "kT = 5 eV": {"value": 3.9e-15, "with_the_methods'_highest_and_lowest_ionisation_energies": [3.9e-15, 4.2e-15]}, "kT = 10 eV": {"value": 3.2e-14, "with_the_methods'_highest_and_lowest_ionisation_energies": [3.2e-14, 3.3e-14]}}, "on_G₀W₀'s_levels": {"G₀W₀_levels_[binding_eV,kinetic_eV,electrons,make-up]": [[12.0, 63.0, 2, "39% F 2p, 30% Mo 4d"], [14.5, 93.8, 2, "100% F 2p"], [15.2, 88.5, 6, "99% F 2p"], [15.4, 29.4, 2, "59% H 1s, 22% Mo 4d"], [15.7, 84.6, 4, "96% F 2p"], [16.0, 78.5, 2, "93% F 2p"], [16.8, 75.4, 2, "77% F 2p, 21% Mo 4d"], [17.0, 65.7, 2, "59% F 2p, 34% Mo 4d"], [17.3, 78.2, 2, "83% F 2p"], [17.7, 67.8, 2, "70% F 2p, 27% Mo 4d"], [18.2, 79.4, 2, "73% F 2p, 20% Mo 4d"], [36.1, 110.5, 4, "95% F 2s"], [36.9, 105.7, 4, "86% F 2s"], [50.4, 50.6, 6, "95% Mo 4p", "DFT's"], [77.5, 33.4, 2, "97% Mo 4s", "DFT's"], [674.4, 1012.9, 8, "100% F 1s", "DFT's"]], "BEB_cross_section_Å²": {"15 eV": 0.181, "20 eV": 1.77, "30 eV": 4.87, "50 eV": 7.98, "70 eV": 9.29, "100 eV": 9.85, "200 eV": 8.92, "500 eV": 5.83, "1000 eV": 3.7}, "its_peak": {"eV": 108, "Å²": 9.87}, "BEB_rate_coefficient_for_Maxwellian_electrons_m³_per_s": {"kT = 2 eV": 4.4e-17, "kT = 3 eV": 6.2e-16, "kT = 5 eV": 6.3e-15, "kT = 10 eV": 4.6e-14}, "agreement": "Its first level, at 12.03 eV, is within 1% of ωB97M-V's vertical ionisation energy. Its peak is 23% above that on Hartree–Fock's levels, and its rate at kT = 3 eV is 72% above theirs."}, "in_ωB97M-V": {"dipole_moment_D": 1.32, "mean_polarisability_Å³": 6.88}, "atoms_in_ωB97X-D3(BJ)_Å": "Mo 0.000 0.000 0.000; H -1.287 -0.881 0.499; H -1.136 -0.492 -1.072; F 1.140 -0.613 -1.312; F 0.913 -1.198 1.063; F -0.208 1.597 -0.897; F -0.439 1.009 1.479", "run_times": ["ωB97X-D3(BJ) relaxations of a neutral species, with its vibrations, and its single points in four functionals and with spin–orbit coupling, and its ions at that structure, its Hartree–Fock orbitals and its dipole in small fields, in PySCF (7 atoms): 821 s on 4 vCPUs (Intel Xeon).", "ωB97X-D3(BJ) single points of a neutral and its cation, with the neutral's Hartree–Fock orbitals and G0W0 levels, in PySCF (7 atoms): 57 s on 4 vCPUs (Intel Xeon)."]}